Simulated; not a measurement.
{"formula": "Ca3Ti2O7", "space_group": "Cmcm", "property": "Bader charges", "method": {"name": "r²SCAN, with Bader's analysis of the density", "program": "our DFT code", "known_error": "In our tests on over 100 crystals, our DFT code's and VASP's mean charges of an element differed by 0.01 e in the median, and by about 0.3 e at most, in perchlorates, where our DFT code's match a calculation with all the electrons."}, "notes": ["Sites are numbered by element in the order of the structure's list, and are given only where an element's atoms differ by 0.05 e or more.", "A Bader charge is not an oxidation state: in a salt it's usually smaller, and in an alloy it also counts how the atoms share the space.", "Our own script averages the atoms' charges, and gives any maximum of the density on a bond between two like atoms of a non-metal or metalloid to those atoms.", "The remaining notes are on the crystal's structure and ground state.", "The gap in r²SCAN is typically 20 to 30% too narrow, by our tests."], "structure": {"cell": {"a": 19.218, "b": 5.489, "c": 5.41}, "sites": [["Ca", "4c", 0, 0.2415, 0.25], ["Ca", "8g", 0.1864, 0.2354, 0.25], ["Ti", "8g", 0.1002, 0.7469, 0.25], ["O", "4c", 0, 0.6717, 0.25], ["O", "8e", 0.0839, 0, 0], ["O", "8e", 0.3858, 0, 0], ["O", "8g", 0.1986, 0.8175, 0.25]], "relaxed_in": "r²SCAN", "starting_structure": "a calculated one from the Open Quantum Materials Database"}, "values": {"mean_charges_e": {"Ca": 1.6, "Ti": 2.33, "O": -1.35}, "charges_of_unlike_sites_e": {"O1": -1.33, "O2": -1.35, "O3": -1.33, "O4": -1.38}, "mean_basin_volumes_Å3": {"Ca": 11.8, "Ti": 6.6, "O": 13.4}}, "ground_state": {"method": "r²SCAN", "program": "our DFT code", "energy_above_hull_meV_per_atom": 20, "magnetic_order": "none"}, "notes_on_the_results": {"notes": ["The remaining notes are on the crystal's structure and ground state.", "Another structure of this formula, one from the Materials Project in space group Cmc2_1, lies 9 meV per atom below the crystal."]}, "run_times": {"this_property": ["Our DFT code, r²SCAN single point with Bader charges (24 atoms, 128 k-points): 32 s on 4 vCPUs (AMD EPYC)."]}}